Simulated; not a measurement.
{"formula": "Ba2VO3F", "space_group": "Pmmn", "property": "effective masses", "method": {"name": "r²SCAN+U without spin–orbit coupling or phonons, as the bare bands' conductivity masses, averaged over each edge's carriers at 300 K", "program": "The DFT code and BoltzTraP2 26.3.1"}, "notes": ["A carrier's mass is the harmonic mean over directions.", "The distance to the next band is the least at one k-point, among the states within 0.1 eV of the edge.", "The masses are averaged over magnetic domains.", "The moments are held in their order, which a real crystal may have lost at 300 K. Another order, even of nearly the same energy, can halve or double a heavy mass.", "Values are capped at 50 mₑ. A heavier mass is only rough, and the interpolation's noise can make it far too light.", "These masses can depend strongly on the U, and with the same U two codes differed by a quarter in one of our tests. Real carriers in such a crystal may hop as small polarons, which are left out.", "The remaining notes are on the crystal's structure and ground state.", "In our tests on oxides, the gap in r²SCAN with a U missed measured ones by 0.5 eV on average, and was about as often too wide as too narrow.", "r²SCAN+U can choose the wrong magnetic order, or give one to a crystal that really has none.", "With a U, an order of the d orbitals can distort a crystal far more than it really does."], "caution": "Some of these results are doubtful; see the notes after them.", "structure": {"origin_choice": 2, "cell": {"a": 3.929, "b": 4.168, "c": 13.576}, "sites": [["Ba", "2a", 0.25, 0.25, 0.1064], ["Ba", "2a", 0.25, 0.25, 0.3774], ["V", "2a", 0.25, 0.25, 0.7672], ["O", "2a", 0.25, 0.25, 0.9054], ["O", "2b", 0.25, 0.75, 0.2565], ["O", "2b", 0.25, 0.75, 0.752], ["F", "2a", 0.25, 0.25, 0.5826]], "relaxed_in": "r²SCAN+U (U = 1 eV on V)", "starting_structure": "a calculated one from the Open Quantum Materials Database"}, "values": {"electron_mass_mₑ": 3.7, "electron_masses_by_direction_mₑ": {"along a": 1.3, "along b": 27, "along c": "over 50"}, "electron_density_of_states_mass_mₑ": 7.6, "effective_density_of_conduction_states_at_300_K_per_cm3": 5.3e+20, "distance_to_the_next_conduction_band_of_its_spin_eV": 0.0, "hole_mass_mₑ": 3.9, "hole_masses_by_direction_mₑ": {"along b": 2.1, "along a": 3.3, "along c": "over 50"}, "hole_density_of_states_mass_mₑ": 6.5, "effective_density_of_valence_states_at_300_K_per_cm3": 4.2e+20, "distance_to_the_next_valence_band_of_its_spin_eV": 0.0}, "ground_state": {"method": "r²SCAN+U", "program": "dft", "energy_above_hull_meV_per_atom": 5, "magnetic_order": "antiferromagnetic"}, "notes_on_the_results": {"notes": ["Electrons: 1.33 mₑ along a, 27.4 along b and 51 along c, with a harmonic mean of 3.72. Their density-of-states mass, with all bands and valleys, is 7.60 mₑ. At the edge's own wavevector, the next band of its spin lies 0.14 eV higher. Among the states within 0.1 eV of the edge, that vertical distance falls to zero.", "Holes: 2.12 mₑ along b, 3.30 along a and over 7000 along c, with a harmonic mean of 3.87. Their density-of-states mass, with all bands and valleys, is 6.49 mₑ. Two bands of one spin meet at the edge, to within 5 meV.", "The gap of these bands, 1.21 eV, is well under HSE06's, 2.63, but HSE06 can overstate the gaps of such compounds, so either may be the nearer.", "The magnetic cell is twice as large as the crystal's primitive cell. That folds the bands, so the next band can be the same one, brought from another wavevector.", "The remaining notes are on the crystal's structure and ground state.", "The crystal's relaxation began in space group P4/nmm with 14 atoms in the primitive cell, and didn't keep that symmetry.", "The lowest calculated mixture of competing phases rests on the fitted energy of V, with which that metal's compounds are usually off by 0.1 eV for each of its atoms, and seldom by over 0.3. Alloys and other metal-rich compounds of V are left out in r²SCAN+U, and one of them might lower the mixture."], "on_the_method": {"known_error": "We have no test on magnets or on bands as narrow as its electrons' and holes', whose masses depend strongly on the functional and the U, and whose real carriers often hop as small polarons."}}, "run_times": {"this_property": ["r²SCAN+U single point with band energies, 6 runs (28 atoms, 96 k-points, spin-polarised): from 55 s (bands at 68 k-points) to 7.1 min (bands at 320 k-points) on 16 vCPUs, summing to 19 min.", "BoltzTraP2, band interpolation and Boltzmann transport (28 atoms, 12 bands, 592 irreducible k-points): 7 s on 4 vCPUs (AMD EPYC).", "Together these used 5.0 vCPU-hours."]}}